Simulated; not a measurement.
{"reaction": "TaO(NMe2)3 → TaO(NMe2)2 + NMe2", "what": "Loss of NMe2 from tris(dimethylamido)oxotantalum as a radical, in the gas", "ligands": {"NMe2": "dimethylamido"}, "about": "Each species is calculated as one uncharged molecule in vacuum, in its lowest form found, whatever its form in a real solid, liquid or vapour. Molecules are chosen to fill series, and some have never been made.", "series": ["Loss of NMe2 from MO(NMe2)3 as a radical, in the gas", "Loss of X from Ta(O)X3 as a radical, in the gas", "Loss of NMe2 from Ta(NMe2)3Z (Z doubly bound) as a radical, in the gas"], "method": {"program": "The DFT code, in Gaussian basis sets, with all electrons and scalar relativity (X2C).", "structures": "Shapes, conformers and spins were searched with the learned potential OrbMol-v2. The lowest few of each spin were then relaxed in PBE0-D3(BJ), which also gave the harmonic vibrations. That used x2c-TZVPPall on C and H, and the energies' basis on other atoms.", "energies": "Single points on those structures, each with a search for lower electronic states, in x2c-TZVPPall (quadruple zeta from K on) with added diffuse functions, and with no counterpoise correction. Open shells are unrestricted, and so is a singlet where that lowers it. Each species has the spin that is lowest in ωB97M-V, which is the main method. ωB97M(2) is a double hybrid. Its second-order term can fail badly for a partly filled d shell, above all in the first row.", "CCSD(T)": "On restricted Hartree–Fock orbitals, in x2c-TZVPPall, plus MP2's change on going to x2c-QZVPPall with added diffuse functions. Hf to Hg instead have cc-pwCVTZ-PP and cc-pwCVQZ-PP, with core potentials. The valence is correlated, with any shells just under it, and the rest is frozen. It isn't extrapolated to a complete basis.", "thermal_terms": "An ideal gas at 1 bar, of rigid rotors with PBE0-D3(BJ)'s unscaled harmonic vibrations. The entropy of modes under about 100 cm⁻¹ is damped by Grimme's formula. Only one conformer counts, so entropies and free energies of floppy molecules are rough. All the methods share these terms, and the spin–orbit shift.", "charges_and_bond_orders": "Intrinsic charges and spin populations come from the DFT code's own form of intrinsic atomic orbitals, and bond orders are Wiberg–Mayer indices in similar orbitals.", "spin_orbit_coupling": "Its shift is that of self-consistent two-component PBE0, in a triple-zeta basis with spin–orbit core potentials on heavy atoms. A light degenerate radical has its first-order lowering instead, and a free F, Cl or Br atom has its hydride's shift plus that lowering (an atom's from the DFT code's built-in PBE atom)."}, "check_against_measurements": "This reaction counts as unchecked, as the check had too few cases like it. On 30 measured transition metals' bond enthalpies (nearly all to F, Cl or methyl, and none of them to Zr or Hf), ωB97M-V is off by a mean of 18 kJ/mol (4.8%), and passes the marks that were set beforehand.", "check_of_the_search": "Of 139 random reactions that were searched again, with 2.5 times the effort and other random starts, 0 of 263 species and 2 of 32 saddles came out over 4 kJ/mol lower. The largest fall in a barrier was 41 kJ/mol (13%). The reaction enthalpies moved by a mean of 0.1 kJ/mol (0.04%). That leaves out 1 whose repeat hadn't ended.", "products_less_reactants": {"enthalpy_at_298_K_kJ_per_mol": {"ωB97M-V": 379.1, "PBE0-D3(BJ)": 367.5, "r²SCAN-D4": 356.2, "ωB97M(2)": 387.3, "CCSD(T)": 383.3}, "agreement": "The 5 values agree on its sign. They span 31 kJ/mol, or 8% of ωB97M-V's.", "its_parts_kJ_per_mol": {"ωB97M-V electronic energy": 389.6, "spin–orbit shift": 0.0, "PBE0-D3(BJ) zero-point energy": -12.2, "heating to 298 K": 1.8}, "PBE0-D3(BJ)_entropy_at_298_K_J_per_mol_K": 196, "ωB97M-V_Gibbs_energy_at_1_bar_kJ_per_mol": {"298 K": 321, "500 K": 280, "700 K": 241}, "D3(BJ)_dispersion's_part_of_PBE0's_value_kJ_per_mol": 19.2}, "the_broken_bond_in_PBE0-D3(BJ)": {"ligand": "NMe2", "distances_Å": {"Ta–N": 1.986}, "bond_order": 0.94, "relaxed_force_constant_N_per_m": 352, "ligand's_intrinsic_charge_e": -0.3, "ligand's_Bader_charge_e": -0.53, "electronic_energy_to_part_the_unrelaxed_fragments_kJ_per_mol": 403, "their_relaxation_afterwards_kJ_per_mol": {"the rest": -24, "the ligand": -1}}, "ceilings_on_the_rate": {"method": "A rough ceiling, as no path was searched: the equilibrium constant, times the rate at which the two products would rejoin if every collision of hard spheres 5 Å across did so, and at most kT/h. A barrier to rejoining, a change of spin or the need to line up makes the real rate lower, perhaps by powers of ten. It's the forward rate alone, in the high-pressure limit, so a small molecule at a reactor's pressure can be far slower, and a surface far faster. The rates aren't checked against measurements, and an error of 10 kJ/mol changes one 8-fold at 300 °C. The methods share their entropies, whose error can be tenfold too, and isn't in the spread.", "200 °C": {"log10_of_the_rate_per_s": {"ωB97M-V": -21.8, "PBE0-D3(BJ)": -20.5, "r²SCAN-D4": -19.2, "ωB97M(2)": -22.7, "CCSD(T)": -22.2}, "spread_across_methods_in_powers_of_ten": 3.4, "in_ωB97M-V": {"set_by": "the products' parting", "ΔH_kJ_per_mol": 377, "log10_of_the_prefactor_of_exp(−ΔH/RT)_per_s": 19.9}}, "300 °C": {"log10_of_the_rate_per_s": {"ωB97M-V": -14.5, "PBE0-D3(BJ)": -13.4, "r²SCAN-D4": -12.4, "ωB97M(2)": -15.2, "CCSD(T)": -14.9}, "spread_across_methods_in_powers_of_ten": 2.8, "in_ωB97M-V": {"set_by": "the products' parting", "ΔH_kJ_per_mol": 376, "log10_of_the_prefactor_of_exp(−ΔH/RT)_per_s": 19.8}}, "400 °C": {"log10_of_the_rate_per_s": {"ωB97M-V": -9.4, "PBE0-D3(BJ)": -8.5, "r²SCAN-D4": -7.6, "ωB97M(2)": -10.0, "CCSD(T)": -9.7}, "spread_across_methods_in_powers_of_ten": 2.4, "in_ωB97M-V": {"set_by": "the products' parting", "ΔH_kJ_per_mol": 375, "log10_of_the_prefactor_of_exp(−ΔH/RT)_per_s": 19.7}}}, "species": [{"species": "TaO(NMe2)3", "name": "tris(dimethylamido)oxotantalum", "formula": "C6H18N3OTa", "spin": "singlet", "starts_relaxed": {"by the learned potential": 32, "by DFT, until clearly higher": 1}, "in_PBE0-D3(BJ)": {"bonds_to_the_centre": [{"ligand": "O", "count": 1, "distances_Å": {"Ta–O": 1.722}, "bond_order": 1.94, "relaxed_force_constant_N_per_m": 804, "ligand's_intrinsic_charge_e": -0.64}, {"ligand": "NMe2", "count": 3, "distances_Å": {"Ta–N": 1.986}, "bond_order": 0.94, "relaxed_force_constant_N_per_m": 352, "ligand's_intrinsic_charge_e": -0.3}], "angles_degrees": {"N–Ta–N": [110], "N–Ta–O": [109]}, "centre's_charge_e": {"intrinsic": 1.54, "Bader": 2.64}, "dipole_moment_D": 3.72, "highest_filled_level_eV": -5.87, "orbital_gap_eV": 5.48, "zero_point_energy_kJ_per_mol": 652.4, "entropy_at_298_K_J_per_mol_K": 538, "strongest_harmonic_infrared_bands_[cm⁻¹,km/mol]": [[981, 168], [997, 415], [1298, 156], [2982, 593], [3023, 232]], "atoms_Å": "Ta 0.000 0.000 0.000; O -0.185 1.329 -1.079; C -1.035 -0.500 2.779; N -0.763 0.491 1.767; C -1.162 1.817 2.179; H -0.764 -1.504 2.439; H -2.102 -0.526 3.038; H -0.473 -0.301 3.702; H -0.610 2.136 3.074; H -0.972 2.537 1.385; H -2.232 1.850 2.425; C -0.746 -2.905 -0.232; N -0.962 -1.572 -0.740; C -1.887 -1.554 -1.849; H -0.361 -3.574 -1.014; H -1.674 -3.346 0.156; H -0.013 -2.909 0.580; H -2.007 -0.541 -2.230; H -1.533 -2.190 -2.671; H -2.875 -1.927 -1.547; C 2.997 0.112 -0.633; N 1.933 -0.416 0.188; C 2.428 -1.267 1.243; H 3.717 0.682 -0.031; H 3.552 -0.695 -1.130; H 2.596 0.773 -1.400; H 1.616 -1.627 1.881; H 2.950 -2.146 0.843; H 3.132 -0.730 1.893"}}, {"species": "TaO(NMe2)2", "name": "bis(dimethylamido)oxotantalum", "formula": "C4H12N2OTa", "spin": "doublet", "⟨S²⟩_in_ωB97M-V": 0.754, "starts_relaxed": {"by the learned potential": 32, "by DFT, until clearly higher": 1}, "in_PBE0-D3(BJ)": {"bonds_to_the_centre": [{"ligand": "O", "count": 1, "distances_Å": {"Ta–O": 1.72}, "bond_order": 1.96, "relaxed_force_constant_N_per_m": 820, "ligand's_intrinsic_charge_e": -0.65}, {"ligand": "NMe2", "count": 2, "distances_Å": {"Ta–N": 1.978}, "bond_order": 1.01, "relaxed_force_constant_N_per_m": 357, "ligand's_intrinsic_charge_e": -0.28}], "angles_degrees": {"N–Ta–N": [131], "N–Ta–O": [115]}, "centre's_charge_e": {"intrinsic": 1.21, "Bader": 2.1}, "centre's_intrinsic_spin_population": 1.11, "dipole_moment_D": 4.35, "highest_filled_level_eV": -5.34, "orbital_gap_eV": 3.61, "zero_point_energy_kJ_per_mol": 437.4, "entropy_at_298_K_J_per_mol_K": 454, "strongest_harmonic_infrared_bands_[cm⁻¹,km/mol]": [[982, 196], [995, 211], [1297, 80], [2996, 334], [3042, 121]], "atoms_Å": "Ta 0.000 0.000 0.000; O 1.081 -1.337 -0.050; C -0.379 2.640 -1.450; N 0.393 1.428 -1.311; C 1.496 1.384 -2.251; H -1.209 2.668 -0.739; H -0.805 2.728 -2.457; H 0.239 3.529 -1.269; H 2.174 2.233 -2.098; H 1.131 1.432 -3.284; H 2.066 0.464 -2.131; C -2.448 0.855 1.579; N -1.431 -0.146 1.358; C -1.586 -1.274 2.254; H -3.452 0.445 1.415; H -2.408 1.244 2.604; H -2.325 1.704 0.901; H -0.811 -2.018 2.073; H -1.520 -0.954 3.301; H -2.564 -1.753 2.114"}}, {"species": "NMe2", "name": "dimethylaminyl radical", "formula": "C2H6N", "smiles": "C[N]C", "spin": "doublet", "⟨S²⟩_in_ωB97M-V": 0.754}], "run_times": ["search over shapes, conformers and spins, with the learned potential OrbMol-v2, 3 runs (9 to 29 atoms): 11 to 295 s each on 4 vCPUs (AMD EPYC).", "PBE0-D3(BJ) relaxations and vibrations, in the DFT code (29 atoms): 582 s on 16 vCPUs (Intel Xeon).", "single points in four functionals, with PBE0's charges and bond orders, in the DFT code (29 atoms): 217 s on 16 vCPUs (AMD EPYC).", "PBE0-D3(BJ) relaxations and vibrations, in the DFT code (20 atoms): 556 s on 8 vCPUs (AMD EPYC).", "single points in four functionals, with PBE0's charges and bond orders, in the DFT code (20 atoms): 344 s on 8 vCPUs (AMD EPYC).", "PBE0-D3(BJ) relaxations and vibrations, in the DFT code (9 atoms): 16 s on 4 vCPUs (AMD EPYC).", "single points in four functionals, with PBE0's charges and bond orders, in the DFT code (9 atoms): 31 s on 4 vCPUs (AMD EPYC).", "PBE0 single points without and with spin–orbit coupling, in the DFT code, 2 runs (20 to 29 atoms): 36 to 102 s each on 8 vCPUs (AMD EPYC).", "CCSD(T) in a triple-zeta basis, and MP2 in a quadruple-zeta one, in the DFT code, 2 runs (20 to 29 atoms): 71 to 74 s each on one H200.", "PBE0 single points without and with spin–orbit coupling, in the DFT code (9 atoms): 23 s on 4 vCPUs (AMD EPYC).", "CCSD(T) in a triple-zeta basis, and MP2 in a quadruple-zeta one, in the DFT code (9 atoms): 28 s on 8 vCPUs (AMD EPYC).", "PBE0-D3(BJ) single points of the two unrelaxed fragments, in the DFT code (20 atoms): 34 s on 8 vCPUs (AMD EPYC)."]}